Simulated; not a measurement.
{"formula": "C18H15AgN4O4", "space_group": "P-1", "property": "Seebeck coefficient against doping and temperature", "of": {"carriers": "electrons"}, "method": {"name": "Boltzmann equation at a constant relaxation time, on HSE06's bands with spin–orbit coupling, as our own script fitted them to its levels and r²SCAN's", "program": "The DFT code and BoltzTraP2 26.3.1", "known_error": "In our only tests with gaps over 1 eV in r²SCAN, on three oxides and TiCoSb, whose gaps reach 2.2 eV, it fell short of all 14 measured coefficients, typically by a third. Our checks add no k-points between the lines that a note describes, so a value can occasionally be off by several times what they show, above all where many bands cross near an edge, as in a supercell."}, "notes": ["Each mass is that of one parabolic band with as many electrons and the same conductivity or Seebeck coefficient.", "While one sign of carrier conducts, the coefficient depends on how the relaxation time changes with energy, and not on its length. The second set of values has scattering in proportion to the density of states, which in doped crystals missed measurements by more, nearly always falling short, and sometimes had the wrong sign.", "The highest power factor is sought among the dopings of 10¹⁷ to 10²¹ per cm³ that give the coefficient the carriers' own sign, and leave the Fermi level within 0.5 eV of the gap.", "Doping only moves the Fermi level in the static crystal's bands, which is crude at 10²¹ per cm³. Phonon drag and polarons are left out, and whether the crystal can be so doped or so heated isn't calculated.", "The remaining notes are on the crystal's structure and ground state.", "r²SCAN+rVV10 puts Cu's and Ag's filled d levels too high, so such a compound's gap is typically 0.6 to 1.1 eV too narrow, and can close."], "caution": "Some of these results are doubtful; see the notes after them.", "structure": {"cell": {"a": 6.231, "b": 7.929, "c": 8.478, "alpha": 75.49, "beta": 82.1, "gamma": 90.38}, "sites": [["Ag", "1a", 0, 0, 0], ["C", "2i", 0.1584, 0.2018, 0.272], ["C", "2i", 0.2019, 0.2992, 0.1093], ["C", "2i", 0.2282, 0.4146, 0.6608], ["C", "2i", 0.3114, 0.7256, 0.1601], ["C", "2i", 0.3057, 0.0826, 0.3422], ["C", "2i", 0.3992, 0.2745, 0.0209], ["C", "2i", 0.4068, 0.4802, 0.7401], ["C", "2i", 0.4514, 0.843, 0.9084], ["C", "2i", 0.4975, 0.9418, 0.7461], ["O", "2i", 0.156, 0.5406, 0.5551], ["O", "2i", 0.1654, 0.261, 0.6978], ["N", "2i", 0.2712, 0.8386, 0.0252], ["N", "2i", 0.4938, 0.3469, 0.8609], ["H", "1g", 0, 0.5, 0.5], ["H", "2i", 0.0082, 0.219, 0.3462], ["H", "2i", 0.0863, 0.3886, 0.0542], ["H", "2i", 0.2048, 0.6939, 0.2759], ["H", "2i", 0.2626, 0.007, 0.4683], ["H", "2i", 0.342, 0.582, 0.7972], ["H", "2i", 0.3849, 0.0368, 0.695], ["H", "2i", 0.4607, 0.4576, 0.3552]], "relaxed_in": "r²SCAN+rVV10", "starting_structure": "a measured one from the Crystallography Open Database"}, "values": {"net_doping_per_cm3": [1e+18, 1e+19, 1e+20, 1e+21], "seebeck_coefficient_microvolt_per_K": {"300 K": [-742, -544, -345, -139], "600 K": [-761, -562, -363, -155], "900 K": [-785, -587, -388, -187]}, "seebeck_coefficient_with_scattering_by_density_of_states_microvolt_per_K": {"300 K": [-759, -560, -362, -163], "600 K": [-804, -605, -406, -207], "900 K": [-844, -646, -448, -251]}, "seebeck_coefficient_by_axis_microvolt_per_K": {"best conducting": {"300 K": [-759, -560, -361, -152], "600 K": [-768, -569, -370, -160], "900 K": [-789, -590, -392, -189]}, "second": {"300 K": [-693, -494, -294, -80], "600 K": [-719, -521, -321, -112], "900 K": [-746, -548, -349, -155]}, "third": {"300 K": [-726, -528, -330, -135], "600 K": [-791, -593, -394, -198], "900 K": [-838, -639, -440, -230]}}, "conductivity_over_relaxation_time_1e18_per_ohm_m_s": {"300 K": [0.0026, 0.026, 0.25, 2.3], "600 K": [0.0018, 0.018, 0.18, 1.6], "900 K": [0.0015, 0.015, 0.15, 1.4]}, "conductivity_over_relaxation_time_by_axis_1e18_per_ohm_m_s": {"best conducting": {"300 K": [0.0057, 0.057, 0.57, 5.5], "600 K": [0.0044, 0.044, 0.44, 4.1], "900 K": [0.0037, 0.037, 0.37, 3.4]}, "second": {"300 K": [0.0018, 0.018, 0.17, 1.2], "600 K": [0.00087, 0.0087, 0.085, 0.65], "900 K": [0.00059, 0.0059, 0.058, 0.48]}, "third": {"300 K": [0.00026, 0.0025, 0.025, 0.21], "600 K": [0.00019, 0.0019, 0.019, 0.17], "900 K": [0.00019, 0.0019, 0.019, 0.18]}}, "fermi_level_above_the_conduction_band_bottom_eV": {"300 K": [-0.18, -0.12, -0.06, 0.01], "600 K": [-0.39, -0.27, -0.15, -0.02], "900 K": [-0.61, -0.43, -0.25, -0.05]}, "conductivity_mass_in_electron_masses": {"300 K": [11, 11, 11, 12], "600 K": [15, 15, 16, 17], "900 K": [19, 19, 19, 21]}, "seebeck_mass_in_electron_masses": {"300 K": [6.9, 6.9, 6.8, 5.5], "600 K": [4.0, 4.0, 3.9, 3.2], "900 K": [3.2, 3.2, 3.2, 2.9]}, "highest_power_factor_over_relaxation_time_1e10_W_per_m_K2_s": {"300 K": 5.0, "600 K": 4.2, "900 K": 4.8}, "doping_at_that_power_factor_per_cm3": {"300 K": 6e+20, "600 K": 6e+20, "900 K": 9e+20}, "seebeck_coefficient_at_that_power_factor_microvolt_per_K": {"300 K": -192, "600 K": -202, "900 K": -194}, "gap_of_these_bands_eV": 4.24}, "ground_state": {"method": "r²SCAN+rVV10", "program": "dft", "energy_above_hull_meV_per_atom": 202, "magnetic_order": "none"}, "notes_on_the_results": {"notes": ["The electrons are so heavy that they may hop rather than move in bands, which the calculation assumes.", "The bands are r²SCAN's, corrected by a fit to HSE06's own levels at 37 k-points. Near the edges the fit misses a point that is left out of it by about 7 meV, on average.", "The bands have a gap of 4.24 eV.", "Within 0.3 eV of their bottom, the conduction bands have minima at the zone-boundary point k = (0, 0, 0.5) (one valley) and at the zone-boundary point k = (0, 0.5, 0.5) (one valley, 0.18 eV higher). Here k is in the reciprocal axes of the conventional cell. Valleys with a barrier of under 15 meV between them count as one. Where two bands cross, the interpolation can make the crossing look like a valley.", "The sums count the calculated bands' states within 1.2 eV of the band edges, with BoltzTraP2's limit on the Fermi function's argument (fd._FD_XMAX) set to 60. For the second set, our script finds the mean squared velocity at each energy in bins of 0.005 meV, on up to eight randomly shifted k-meshes.", "BoltzTraP2 interpolated the bands from 331 k-points that symmetry leaves distinct, and misses further points near the edges by about 1 meV. The crystal's lattice planes lie up to 8.1 Å apart, so each k-point near a band edge was put on a line of 16 across the zone, at right angles to those planes. As a check, the sums were repeated with lines of half as many, and with a Fourier series that is smoother from one line to the next, each time with other random shifts. That changes the given tables of Seebeck coefficients and conductivities by 1% or less, with a coefficient's size taken as at least 86 μV/K and at most 500.", "The values without an axis are for grains of all orientations side by side. In so low a symmetry the axes are the conductivity's principal ones, which are found anew at each doping and temperature. It can conduct under 5% as well along the third as it does at best, so the coefficient there is of little use.", "The remaining notes are on the crystal's structure and ground state.", "Its volume ends 6% smaller than in the measured structure from which it began. The calculation leaves out thermal and zero-point expansion."]}, "run_times": {"this_property": ["r²SCAN single point, 2 runs (42 atoms): 7 s (24 k-points) and 15 s (96 k-points) on 16 vCPUs (AMD EPYC).", "r²SCAN single point with band energies, 3 runs (42 atoms, 24 k-points): from 8 s (bands at 30 k-points) to 19 s (bands at 106 k-points) on 16 vCPUs (AMD EPYC), summing to 41 s.", "r²SCAN+SOC single point with band energies, 4 runs (42 atoms, 24 k-points): from 17 s (bands at 7 k-points) to 77 s (bands at 66 k-points) on 16 vCPUs, summing to 3.1 min.", "Gaussian-process model of a hybrid's correction to the bands, 3 runs: 1 s each on 4 vCPUs (AMD EPYC), summing to 3 s.", "HSE06+SOC single point with band energies, 3 runs (42 atoms, 12 k-points, light settings): from 64 s to 3.3 min (both of those: bands at 9 k-points) on 32 vCPUs, summing to 5.9 min.", "r²SCAN+SOC single point with band energies, 3 runs (42 atoms, 24 k-points): from 2.8 min to 3.6 min (both of those: bands at 78 k-points) on 16 vCPUs (Intel Xeon), summing to 9.3 min.", "BoltzTraP2, band interpolation and Boltzmann transport, 3 runs (42 atoms, 9 bands): from 10 s (167 irreducible k-points) to 14 s (331 irreducible k-points) on 4 vCPUs (AMD EPYC), summing to 37 s.", "BoltzTraP2, band interpolation and search for valleys (42 atoms, 9 bands, 102 irreducible k-points): 2 s on 4 vCPUs (AMD EPYC).", "Together these used 6.8 vCPU-hours."]}}